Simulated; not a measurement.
{"material": "LaCu₂ on InGaAs₂(001)", "family": "metallic compounds on III–V and II–VI semiconductors", "design": {"semiconductor": "InGaAs2", "face": "(001)", "contact": "LaCu2"}, "name": "LaCu₂ on InGaAs₂(001)", "semiconductor": "InGaAs2", "semiconductor_face": "(001)", "contact": "LaCu2", "contact_structure": "relaxed from COD 1524225", "contact_space_group": "P6/mmm", "spin": "none, so any magnetic order is left out", "terminating_element": null, "segregated_element": null, "method": "Periodic cells of alternating semiconductor and contact, each with two interfaces and its own orientation of the contact, which takes the strain. The learned potential PET-MAD chose each cell's endings and arrangement. Our DFT code then relaxed all but the semiconductor's middle in r²SCAN (PAW, 480 eV). A barrier joins r²SCAN's Fermi level to the bulk's HSE06 band edges through the electrostatic potential in that middle, with spin–orbit coupling in the valence edge. It and the interface energy are means of the cell's two interfaces. The interface energy is against the bulk semiconductor and the strained contact, whose strain energy is the learned potential's, at the chemical potentials given, which are in the middle of any range that is left free, and against the pure element for any added atoms. That with no reservoir has each cell at the potentials that favour it least, of those that the two crystals allow with the difference between the two mixed elements held as given. A relaxation has settled once its forces are under 0.12 eV/Å and the next step promises under 0.03 eV, or once they are under 0.35 eV/Å and two steps have gained under 0.03 eV.", "check_against_measurements": {"summary": "This method failed its comparison with measurements on such contacts. Against 47 published barriers of cleanly laid contacts on III–V crystals, nearly all pure metals and two on an antimony-covered face, it was 0.30 eV off (root mean square), and 0.19 eV too low on average. The difference between two contacts on one crystal was 0.22 eV off, which is worse than the 0.17 eV of predicting none, though the difference between two semiconductors under one metal did beat that. These compounds, the ordered alloys and interface energies are unchecked. So these values are this method's, and aren't known to be a real contact's.", "properties": {}}, "notes": ["arsenic's chemical potential is against its layers as r²SCAN relaxed them, which lie much further apart than in grey arsenic", "every interface is clean and at 0 K; the search lets the outer 3 to 4 Å of each crystal mix, which for a reactive metal can take up most or all of the contact, as that may be only 11 Å thick", "the search is short and can miss the lowest arrangement, and the barriers have no image lowering or band bending", "the k-mesh is shifted to leave out the zone's centre, so states at a band's very edge aren't sampled; a negative barrier means that the Fermi level lies in the band, and its size is rough", "VASP supplied the band edges' small steps from the k-mesh to the true extrema, and the spin–orbit shift", "the two mixed elements' chemical potentials differ as the energies of formation of InAs and GaAs do, or as nearly as the contact allows", "InGaAs₂ is an ordered crystal, which stands for the alloy with equal parts"], "caution": "Some of these results are doubtful; see the notes after them.", "electron_barrier_eV": -0.21, "hole_barrier_eV": 0.73, "hse06_band_gap_eV": 0.52, "interface_energy_J_per_m2": -1.68, "interface_energy_with_no_reservoir_J_per_m2": -1.28, "values_are": "means over the cells", "cells_without_a_result": 0, "barrier_standard_error_eV": 0.14, "barrier_standard_error_is": "from the 0.14 eV by which such a contact's cells usually scatter", "chemical_potentials_against_the_elements_eV": {"In": -0.36, "Ga": -0.49, "As": -0.36, "La": -0.3, "Cu": -0.15}, "cells": [{"contact_face": "(10-11)", "contact_strains_percent": [4.5, -4.6], "area_angstrom2": 69.0, "formula": "As37Cu29Ga16In16La20", "electron_barrier_eV": -0.21, "hole_barrier_eV": 0.73, "interface_energy_J_per_m2": -1.68, "depth_of_the_deepest_atom_whose_bonding_differs_from_the_bulks_angstrom": 4.3, "k_mesh": [4, 2, 1], "largest_force_eV_per_angstrom": 0.087, "relaxation_settled": true, "thickest_mixed_layer_angstrom": 5.7, "contact_atoms": 49, "contact_atoms_over_3.6_angstrom_from_the_semiconductors": 13, "structure_from_the_learned_potential": {"lattice_angstrom": [[4.154, 4.154, 0.0], [-8.308, 8.308, 0.0], [-2.62, 2.866, 40.015]], "species": ["Cu", "As", "Cu", "Cu", "Cu", "La", "Cu", "As", "La", "Cu", "Cu", "Cu", "La", "Cu", "As", "In", "La", "As", "As", "La", "La", "La", "As", "In", "As", "As", "As", "In", "In", "Ga", "Ga", "Ga", "Ga", "As", "As", "As", "As", "In", "In", "In", "In", "As", "As", "As", "As", "Ga", "Ga", "Ga", "Ga", "As", "As", "As", "As", "In", "In", "In", "In", "As", "As", "As", "As", "Ga", "Ga", "Ga", "Ga", "As", "As", "As", "As", "In", "In", "In", "In", "As", "As", "As", "As", "La", "Ga", "Ga", "Ga", "Ga", "La", "As", "Cu", "La", "La", "As", "As", "Cu", "Cu", "Cu", "Cu", "As", "La", "La", "La", "Cu", "Cu", "Cu", "Cu", "Cu", "Cu", "La", "La", "La", "Cu", "Cu", "Cu", "Cu", "Cu", "Cu", "La", "La", "La", "Cu", "Cu", "Cu"], "cartesian_positions_angstrom": [[-1.68, 7.178, -17.348], [-4.848, 5.234, -16.645], [-8.892, 6.407, -17.282], [-0.435, 4.477, -16.731], [-3.12, 8.94, -16.223], [-6.169, 8.041, -16.048], [-3.971, 2.662, -15.947], [1.474, 2.846, -15.872], [-1.258, 1.427, -16.027], [-5.557, 4.326, -14.423], [0.457, 4.568, -14.515], [-8.619, 6.512, -14.902], [-2.59, 5.318, -14.686], [-4.17, 2.536, -13.563], [0.017, 0.179, -13.513], [-3.914, 8.312, -13.772], [1.921, 2.399, -12.65], [-0.332, 4.51, -12.285], [-4.251, 4.494, -12.185], [-6.298, 6.726, -11.907], [-2.119, 2.165, -11.625], [-2.147, 6.652, -10.938], [-0.126, 0.276, -10.134], [2.166, 1.824, -9.024], [-4.281, 8.918, -11.152], [-4.384, 6.04, -8.79], [0.248, 6.23, -8.816], [-1.153, 2.088, -8.384], [-2.97, 9.828, -8.666], [0.004, 8.21, -7.337], [-4.199, 7.9, -7.209], [0.005, -0.466, -7.503], [-0.052, 4.274, -7.317], [-2.068, 8.252, -5.929], [-6.295, 8.324, -5.99], [2.098, 4.15, -6.052], [-2.112, 4.198, -5.904], [-2.077, 6.231, -4.323], [-6.231, 6.231, -4.323], [2.077, 2.077, -4.323], [2.077, 6.231, -4.323], [0.0, 6.231, -2.726], [-4.154, 6.231, -2.726], [-4.154, 10.385, -2.726], [0.0, 2.077, -2.726], [0.0, 8.308, -1.363], [-4.154, 8.308, -1.363], [0.0, 0.0, -1.363], [0.0, 4.154, -1.363], [-2.077, 8.308, 0.0], [-6.231, 8.308, 0.0], [2.077, 4.154, 0.0], [-2.077, 4.154, 0.0], [-2.077, 6.231, 1.597], [-6.231, 6.231, 1.597], [2.077, 2.077, 1.597], [2.077, 6.231, 1.597], [0.0, 6.231, 3.195], [-4.154, 6.231, 3.195], [-4.154, 10.385, 3.195], [0.0, 2.077, 3.195], [0.0, 8.308, 4.557], [-4.154, 8.308, 4.557], [0.0, 0.0, 4.557], [0.0, 4.154, 4.557], [-2.09, 8.346, 5.874], [-6.244, 8.292, 5.926], [2.089, 4.12, 6.05], [-2.056, 4.184, 5.932], [-1.96, 6.32, 7.454], [-2.031, 2.166, 7.556], [-2.128, 10.372, 7.501], [-6.288, 10.24, 7.631], [-4.101, 6.011, 8.866], [-0.05, 6.254, 9.33], [-0.076, 2.01, 9.415], [-3.916, 10.281, 9.563], [2.087, 4.028, 10.195], [-4.54, 7.901, 10.236], [-2.593, 2.918, 11.076], [-1.288, 5.103, 11.335], [-7.071, 8.078, 11.148], [-0.869, 9.0, 11.445], [-2.911, 6.895, 12.294], [0.797, 5.291, 12.592], [-4.759, 9.277, 12.884], [-0.351, 2.344, 12.931], [2.417, 3.763, 13.413], [-6.29, 6.686, 13.45], [-1.2, 5.97, 13.801], [0.721, 7.469, 13.613], [-2.42, 9.072, 15.067], [1.838, 2.244, 15.282], [-1.94, 3.964, 15.318], [-3.741, 6.365, 15.446], [-7.7, 7.781, 15.779], [0.886, 5.106, 15.81], [-0.636, 7.615, 15.774], [-4.661, 9.154, 16.177], [-0.418, 2.301, 16.214], [2.975, 4.844, 17.952], [-5.289, 7.68, 18.057], [-1.179, 6.224, 17.816], [-2.362, 3.461, 18.457], [1.666, 2.01, 18.44], [-2.259, 8.901, 18.258], [0.588, 4.804, 18.923], [-7.678, 7.422, 18.763], [-3.538, 6.156, 18.799], [0.019, 3.319, 20.904], [-4.315, 9.851, 20.277], [-4.211, 4.602, 20.704], [-1.342, 5.99, 21.018], [3.062, 4.387, 20.927], [-5.398, 7.312, 21.228], [-2.462, 2.991, 21.494], [-6.597, 10.088, 21.908], [-2.423, 8.81, 21.53]]}, "structure_relaxed_in_r2scan": {"lattice_angstrom": [[4.154, 4.154, 0.0], [-8.308, 8.308, 0.0], [-2.524, 2.858, 40.08]], "species": ["Cu", "As", "Cu", "Cu", "Cu", "La", "Cu", "As", "La", "Cu", "Cu", "Cu", "La", "Cu", "As", "In", "La", "As", "As", "La", "La", "La", "As", "In", "As", "As", "As", "In", "In", "Ga", "Ga", "Ga", "Ga", "As", "As", "As", "As", "In", "In", "In", "In", "As", "As", "As", "As", "Ga", "Ga", "Ga", "Ga", "As", "As", "As", "As", "In", "In", "In", "In", "As", "As", "As", "As", "Ga", "Ga", "Ga", "Ga", "As", "As", "As", "As", "In", "In", "In", "In", "As", "As", "As", "As", "La", "Ga", "Ga", "Ga", "Ga", "La", "As", "Cu", "La", "La", "As", "As", "Cu", "Cu", "Cu", "Cu", "As", "La", "La", "La", "Cu", "Cu", "Cu", "Cu", "Cu", "Cu", "La", "La", "La", "Cu", "Cu", "Cu", "Cu", "Cu", "Cu", "La", "La", "La", "Cu", "Cu", "Cu"], "cartesian_positions_angstrom": [[-1.698, 7.134, -17.463], [-4.885, 5.113, -16.563], [-8.87, 6.396, -17.281], [-0.489, 4.448, -16.774], [-3.14, 8.865, -16.165], [-6.152, 7.951, -15.952], [-3.982, 2.642, -16.023], [1.456, 2.792, -15.843], [-1.254, 1.348, -16.111], [-5.58, 4.478, -14.277], [0.418, 4.572, -14.553], [-8.659, 6.517, -14.896], [-2.622, 5.419, -14.7], [-4.16, 2.58, -13.623], [-0.021, 0.182, -13.491], [-3.928, 8.362, -13.704], [1.881, 2.403, -12.609], [-0.341, 4.573, -12.286], [-4.191, 4.501, -12.168], [-6.274, 6.75, -11.828], [-2.087, 2.17, -11.676], [-2.106, 6.691, -10.854], [-0.061, 0.305, -10.084], [2.065, 2.117, -9.09], [-4.285, 8.955, -11.117], [-4.519, 5.985, -8.827], [0.274, 6.213, -8.804], [-1.139, 2.091, -8.371], [-3.08, 9.77, -8.653], [-0.026, 8.196, -7.33], [-4.198, 7.854, -7.273], [0.064, -0.476, -7.493], [-0.023, 4.26, -7.323], [-2.087, 8.237, -5.896], [-6.257, 8.332, -5.98], [2.114, 4.15, -6.016], [-2.111, 4.203, -5.908], [-2.077, 6.231, -4.323], [-6.231, 6.231, -4.323], [2.077, 2.077, -4.323], [2.077, 6.231, -4.323], [0.0, 6.231, -2.726], [-4.154, 6.231, -2.726], [-4.154, 10.385, -2.726], [0.0, 2.077, -2.726], [0.0, 8.308, -1.363], [-4.154, 8.308, -1.363], [0.0, 0.0, -1.363], [0.0, 4.154, -1.363], [-2.077, 8.308, 0.0], [-6.231, 8.308, 0.0], [2.077, 4.154, 0.0], [-2.077, 4.154, 0.0], [-2.077, 6.231, 1.597], [-6.231, 6.231, 1.597], [2.077, 2.077, 1.597], [2.077, 6.231, 1.597], [0.0, 6.231, 3.195], [-4.154, 6.231, 3.195], [-4.154, 10.385, 3.195], [0.0, 2.077, 3.195], [0.0, 8.308, 4.557], [-4.154, 8.308, 4.557], [0.0, 0.0, 4.557], [0.0, 4.154, 4.557], [-2.097, 8.376, 5.872], [-6.259, 8.294, 5.896], [2.078, 4.101, 5.993], [-2.066, 4.178, 5.923], [-1.983, 6.329, 7.433], [-2.057, 2.121, 7.548], [-2.156, 10.4, 7.546], [-6.304, 10.211, 7.674], [-4.101, 6.029, 8.841], [-0.104, 6.228, 9.31], [-0.329, 1.99, 9.626], [-3.704, 10.328, 9.817], [2.014, 3.853, 10.175], [-4.496, 7.92, 10.242], [-2.513, 2.964, 10.866], [-1.302, 5.126, 11.265], [-6.94, 8.088, 11.27], [-0.876, 8.938, 11.426], [-2.943, 6.865, 12.276], [0.83, 5.388, 12.473], [-4.689, 9.34, 12.891], [-0.332, 2.351, 12.89], [2.423, 3.793, 13.333], [-6.233, 6.7, 13.478], [-1.16, 6.042, 13.693], [0.79, 7.493, 13.646], [-2.424, 9.075, 15.08], [1.889, 2.275, 15.281], [-1.796, 4.0, 15.25], [-3.686, 6.312, 15.405], [-7.668, 7.807, 15.791], [0.947, 5.142, 15.739], [-0.686, 7.557, 15.734], [-4.655, 9.131, 16.191], [-0.382, 2.303, 16.232], [2.957, 4.862, 17.979], [-5.236, 7.709, 18.129], [-1.148, 6.205, 17.813], [-2.424, 3.493, 18.363], [1.66, 2.017, 18.414], [-2.183, 8.892, 18.222], [0.607, 4.759, 18.944], [-7.666, 7.407, 18.738], [-3.487, 6.21, 18.89], [0.076, 3.243, 20.933], [-4.241, 9.774, 20.207], [-4.174, 4.566, 20.7], [-1.283, 5.907, 21.072], [3.162, 4.31, 21.018], [-5.403, 7.305, 21.306], [-2.386, 2.911, 21.442], [-6.561, 10.087, 22.051], [-2.38, 8.735, 21.515]]}}], "notes_on_the_results": {"notes": ["in cell 1 the two interfaces together are rich in the semiconductor's anions, as the search could choose among a face's endings and add atoms; a real contact with fewer to draw on could have another barrier", "at electron barriers under 0.17 eV the Fermi level is inside r²SCAN's own conduction band, whose electrons may hold the barrier up", "in its cell the two crystals have mixed, so the interface isn't abrupt: the barrier there is that of the mixed layer found, and not of the contact's own crystal and face, and the interface energy includes the heat of that reaction, as far as this thin cell and short search let it go", "the search could add or remove atoms at the chemical potentials given, as if from a reservoir, and the interface energy includes what that gained; had the two crystals been their only source, with pure elements left over or the alloy's proportions shifted, the same cells would give −1.28 J/m², or less if those elements reacted in turn", "along (001) this ordered alloy is a stack of pure planes, and the search tried only three of each face's four endings, so which parent compound's layer meets the contact, and a surplus of up to a plane, may come from that limit or from only a slight preference", "the calculated gap is 0.2 to 0.4 eV narrower than the measured one"]}, "run_times": ["structure search with the learned potential PET-MAD, 2 runs (108 to 118 atoms): 509 to 553 s each on 16 vCPUs (AMD EPYC).", "r²SCAN relaxation in our DFT code (118 atoms): 166 s on 16 vCPUs (AMD EPYC).", "r²SCAN single point in our DFT code (118 atoms): 434 s on 16 vCPUs (AMD EPYC)."]}